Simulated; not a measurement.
{"formula": "Ti4O5", "space_group": "I4/m", "property": "surface energy and work function", "of": {"face": "(1 1 0)", "terminations": ["O, with Ti at 0.20 Å beneath it as cut", "TiO, with TiO at 0.96 Å beneath it as cut"]}, "method": {"name": "r²SCAN on a slab", "program": "dft", "known_error": "In our r²SCAN tests, work functions were 0.2 eV too low on average and up to 0.7 (37 faces of 16 crystals), and five elements' mean surface energies within 21% of measurement; compounds' are untested."}, "notes": ["The surface stress is rough: in our test on one face of a metal, it went from 0.8 to 1.9 N/m with the mesh and the thickness.", "The cut breaks 25.9 Ti–O (2.00 to 2.13 Å) bonds per nm², for the two new faces together.", "The slab's two sides differ, so its energy and stress are their means, and any pair of numbers is in the order of the terminations.", "The slab's atoms weren't shaken in DFT, so any distortion that orders the orbitals at the face may have been missed. In our tests with a U on six faces whose ions have a choice of orbitals, shaking lowered two surface energies, by 12 and 23%.", "The slab is bare and stoichiometric. A learned potential (PET-OMat) chose its cut and starting positions, from which r²SCAN relaxed it, with its middle held. A reconstruction may have been missed, and no other thickness was tried."], "caution": "Some of these results are doubtful; see the notes after them.", "values": {"mean_surface_energy_J_per_m2": 1.68, "work_function_eV": [2.68, 2.78], "mean_tensile_surface_stress_averaged_over_directions_N_per_m": 3.2, "outer_atoms_move_out_from_slab_middle_A": [{"O": -0.1}, {"O": 0.06, "Ti": -0.24}]}, "structure": {"cell": {"a": 6.597, "c": 4.142}, "sites": [["Ti", "8h", 0.1083, 0.2835, 0], ["O", "2a", 0, 0, 0], ["O", "8h", 0.1898, 0.5917, 0]], "relaxed_in": "r²SCAN", "starting_structure": "a calculated one from the Materials Project", "slab": {"atoms": 27, "thickness_A": 14.0, "surface_cell": {"a": 4.14, "b": 5.1, "gamma": 66.1}}}, "ground_state": {"method": "r²SCAN", "program": "dft", "energy_above_hull_meV_per_atom": 56, "magnetic_order": "none"}, "notes_on_the_results": {"notes": ["In r²SCAN+U (U = 1.4 eV on Ti) the crystal has a gap of 0.57 eV. Here it's relaxed and cut without the U, since our slabs can't be started from the orbitals that it fills with one. The slab's d or f electrons may still have settled in other orbitals than the crystal's, which isn't checked directly."]}, "run_times": {"this_property": ["The learned potential PET-OMat, first guess at the structure, which DFT may not use (9 atoms): 9 s on 4 vCPUs (AMD EPYC).", "The learned potential PET-OMat, screening and relaxations of candidate slabs, 3 runs (at most 112 atoms): from 51 s (1 face) to 3.3 min (14 faces) on 16 vCPUs (AMD EPYC), summing to 5.0 min.", "r²SCAN relaxation in a fixed cell, 3 runs (cell with vacuum): from 82 s (45 atoms, 36 k-points, 6 steps) to 3.4 min (27 atoms, 81 k-points, 8 steps) on 16 vCPUs, summing to 6.8 min.", "r²SCAN single point, 6 runs: from 8 s (9 atoms, 14×14×14 k-mesh) to 45 s (9 atoms, 2,592 k-points) on 16 vCPUs, summing to 3.0 min.", "Together these used 4.0 vCPU-hours.", "These runs were for 3 cuts of its faces together."]}}